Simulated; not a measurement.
{"formula": "Pb3ZrTi2O9", "space_group": "Cm", "property": "spontaneous polarisation and its reversal", "method": {"name": "r²SCAN, by the Berry phase along a path from a relaxed non-polar structure, at 0 K", "program": "The DFT code, with our own scripts for that structure, the path, the branch and the barrier", "known_error": "In our tests on 22 ferroelectric phases, the polarisation at 0 K was typically 28% from the one measured at finite temperature and usually too high, by half or more in all five with barriers under 5 meV per atom. At worst it was 6.6 times the measured one in SrBi₂Ta₂O₉ and 3.5 times in Sn₂P₂S₆, or 1.9 and 2.3 times other published values, which we took up only after seeing those misses. No measurement tests the barrier or the field."}, "notes": ["The polarisation is the change from the reference, a non-polar structure halfway to the reversed crystal, on the one branch that the Berry phase follows over 7 points of a path from there to the crystal, which are interpolated and not relaxed. It is the charge that this route carries, and one that moves other atoms, or turns whole molecules, can give another size or the opposite sign.", "The components add as vectors along the cell's oblique axes, and so aren't projections.", "The reference was relaxed with its symmetry held, and is given with its own axes, origin and order of sites.", "The shifts of the crystal's sites run from the reference to the crystal, and are measured from the mean of the O atoms.", "The reference is the top of the path. Another route could be easier.", "The ideal field comes from the path's steepest slope of the energy against the polarisation, with the whole crystal turning over at once. Real crystals switch at far lower fields, by moving the walls between domains, if they don't break down first.", "Where a cation has a lone pair, as Pb, Bi and Sn can, r²SCAN can greatly overstate the polar distortion, as it did in PbTiO₃ and Sn₂P₂S₆.", "The values leave out spin–orbit coupling.", "The remaining notes are on the crystal's structure and ground state.", "The gap in r²SCAN is typically 20 to 30% too narrow, by our tests."], "caution": "Some of these results are doubtful; see the notes after them.", "values": {"spontaneous_polarisation_μC_per_cm2": 92.9, "switching_barrier_upper_bound_meV_per_atom": 22.5, "polar_well_depth_upper_bound_meV_per_atom": 22.5, "ideal_switching_field_upper_bound_MV_per_cm": 4.7, "its_components_along_the_axes_μC_per_cm2": {"a": -82.3, "c": 37.6}, "quanta_between_branches_μC_per_cm2": {"a": 81.5, "c": 55.8}, "shifts_along_the_polarisation_Å": {"Pb1": 0.41, "Pb2": 0.74, "Pb3": 0.58, "Zr": 0.34, "Ti1": 0.39, "Ti2": 0.33, "O1": -0.08, "O2": 0.05, "O3": 0.13, "O4": 0.04, "O5": -0.08, "O6": -0.01}, "reference_band_gap_eV": 2.48, "reference_energy_above_the_crystal_meV_per_atom": 22.5, "reference_structure": {"space_group": "P-3m1", "cell": {"a": 5.665, "c": 7.037}, "sites": [["Pb", "1a", 0, 0, 0], ["Pb", "2d", "1/3", "2/3", 0.2809], ["Zr", "1b", 0, 0, 0.5], ["Ti", "2d", "1/3", "2/3", 0.8213], ["O", "3e", 0.5, 0, 0], ["O", "6i", 0.1694, 0.8306, 0.6794]]}}, "structure": {"cell": {"a": 10.276, "b": 5.604, "c": 7.035, "beta": 94.12}, "sites": [["Pb", "2a", 0, 0, 0], ["Pb", "2a", 0.3231, 0, 0.6337], ["Pb", "2a", 0.6577, 0, 0.3081], ["Zr", "2a", 0.6818, 0, 0.8039], ["Ti", "2a", 0.0066, 0, 0.4733], ["Ti", "2a", 0.3522, 0, 0.1323], ["O", "2a", 0.2168, 0, 0.275], ["O", "2a", 0.5385, 0, 0.9697], ["O", "2a", 0.8699, 0, 0.6121], ["O", "4b", 0.1232, 0.2377, 0.6052], ["O", "4b", 0.2997, 0.2449, 0.9496], ["O", "4b", 0.4615, 0.2527, 0.2828]], "relaxed_in": "r²SCAN", "starting_structure": "a calculated one from the Alexandria database"}, "ground_state": {"method": "r²SCAN", "program": "dft", "energy_above_hull_meV_per_atom": 20, "magnetic_order": "none"}, "notes_on_the_results": {"notes": ["The path has a gap at every point that was calculated.", "The search went on to far references, which take a large shear, or a shift of over 1.2 Å for some atom or 0.56 Å as a root mean square, but any that DFT was given couldn't be relaxed, or changed too far as it relaxed."]}, "run_times": {"this_property": ["r²SCAN relaxation, 5 runs (15 atoms): from 4 s (48 k-points, 3 steps) to 29 s (48 k-points, 21 steps) on 16 vCPUs (AMD EPYC), summing to 64 s.", "r²SCAN single point with band energies, 2 runs (15 atoms, 48 k-points): 9 s (bands at 103 k-points) and 10 s (bands at 70 k-points) on 16 vCPUs (AMD EPYC).", "r²SCAN single point with Berry-phase polarisation, 7 runs (15 atoms, 180 k-points): 57 to 73 s each on 4 vCPUs (AMD EPYC), summing to 8.0 min.", "r²SCAN single point (15 atoms, 175 k-points): 11 s on 16 vCPUs (AMD EPYC).", "Together these used 57 vCPU-minutes."]}}